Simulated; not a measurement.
{"formula": "BiMnWO6", "space_group": "Cc", "property": "magnetic ordering temperature, exchange couplings and magnons", "method": {"name": "r²SCAN+U (U = 1.7 eV on Mn and 3 eV on W) fit to collinear orders' energies, with a classical Monte Carlo", "program": "The DFT code and UppASD 6.0.2", "known_error": "On oxides and fluorides with a U it was mostly too low, and came within a quarter of the measured ordering temperature for 7 of 9 in our first test but only 1 of 11 in a second, where it gave 0.1 to 2 times the measured one, and it was far too high for a ferromagnetic iodide."}, "notes": ["These values belong to the calculated collinear order, which may well not be the real one, and another order would have others.", "The couplings are from the energies of collinear orders, with the relaxed crystal held. 15 runs were made, in cells of up to 36 atoms. The k-meshes have 24 to 48 points.", "The Curie–Weiss temperature is much rougher than an ordering temperature, and can have the wrong sign where couplings compete.", "A coupling's neighbours are the number of such pairs that an atom of its first site has, on average.", "With the same couplings, quantum spins S would have mean-field and Curie–Weiss temperatures (S + 1)/S times as large as these classical ones.", "With a U the couplings and magnons may still be too strong. Classical spins order too low, which can hide that in the temperature.", "The values leave out spin–orbit coupling.", "The remaining notes are on the crystal's structure and ground state.", "In our tests on oxides, the gap in r²SCAN with a U missed measured ones by 0.5 eV on average, and was about as often too wide as too narrow.", "r²SCAN+U can choose the wrong magnetic order, or give one to a crystal that really has none.", "With a U, an order of the d orbitals can distort a crystal far more than it really does."], "caution": "The crystal's structure or ground state is in some doubt; see the notes after the results.", "values": {"curie_temperature_K": 6.1, "mean_field_temperature_K": 11, "curie_weiss_temperature_K": 11, "model_keeps_the_order": true, "magnon_bandwidth_meV": 3.1, "spin_wave_stiffness_meV_Å2": 4.1, "exchange_stiffness_pJ_per_m": 0.06, "mean_spins_with_what_they_induce_μB": {"Mn": 4.0}, "chief_couplings": [{"pair": "Mn–Mn", "distance_Å": 5.13, "neighbours": 2, "J_meV": 0.91}, {"pair": "Mn–Mn", "distance_Å": 5.26, "neighbours": 2, "J_meV": -0.41}, {"pair": "Mn–Mn", "distance_Å": 5.26, "neighbours": 2, "J_meV": 0.4}, {"pair": "Mn–Mn", "distance_Å": 5.78, "neighbours": 2, "J_meV": -0.01}, {"pair": "Mn–Mn", "distance_Å": 5.85, "neighbours": 2, "J_meV": 0.09}, {"pair": "Mn–Mn", "distance_Å": 5.87, "neighbours": 2, "J_meV": 0.14}, {"pair": "Mn–Mn", "distance_Å": 7.71, "neighbours": 2, "J_meV": 0.26}]}, "structure": {"cell": {"a": 5.125, "b": 9.182, "c": 9.994, "beta": 91.13}, "sites": [["Bi", "4a", 0, 0.0062, 0], ["Mn", "4a", 0.0066, 0.3346, 0.2725], ["W", "4a", 0.0079, 0.336, 0.7559], ["O", "4a", 0.1242, 0.4787, 0.6452], ["O", "4a", 0.1843, 0.186, 0.6688], ["O", "4a", 0.1847, 0.1939, 0.1653], ["O", "4a", 0.2948, 0.3322, 0.883], ["O", "4a", 0.3233, 0.3172, 0.3754], ["O", "4a", 0.363, 0.0024, 0.3646]], "relaxed_in": "r²SCAN+U (U = 1.7 eV on Mn and 3 eV on W)", "starting_structure": "a calculated one from the Alexandria database"}, "ground_state": {"method": "r²SCAN+U", "program": "dft", "energy_above_hull_meV_per_atom": 47, "magnetic_order": "ferromagnetic", "kind_of_order_is_decided_in_this_method": false}, "notes_on_the_results": {"notes": ["They are fitted to E = −Σ J e·e over pairs of unit vectors, so a positive J favours parallel spins. There are 7 couplings, out to 7.7 Å, which take in those of longer bonds. The fit misses the energies by 0.00 meV per spin, where those energies span 2.5 meV per spin.", "All of one atom's couplings add up to: Mn +2.75 meV.", "In the model this order is stable against every small turn, so no spiral, canting or other order lies lower.", "The magnons are from linear spin-wave theory without anisotropy. Their stiffness is the geometric mean of three principal values that run from 0.81 to 16 meV Å².", "The remaining notes are on the crystal's structure and ground state.", "The crystal's relaxation began in space group P-31c with 18 atoms in the primitive cell, and didn't keep that symmetry.", "The magnetic order is undecided, since the lowest states are too close to rank with confidence.", "The gap depends on the order: in r²SCAN+U and on the same k-points, another state, with opposed spins and no net moment, has a gap that is 0.14 eV wider."]}, "run_times": {"this_property": ["r²SCAN+U single point, 14 runs (spin-polarised): from 13 s (18 atoms, 48 k-points) to 41 s (36 atoms, 24 k-points) on 16 vCPUs (AMD EPYC), summing to 7.3 min.", "r²SCAN+U single point (18 atoms, 48 k-points, spin-polarised): 29 s on 4 vCPUs (AMD EPYC).", "UppASD, classical Heisenberg Monte Carlo temperature scan with the model's ground state and spin waves (2 spins and 14 couplings per cell, supercells of some thousands of spins): 19 s on 16 vCPUs (Intel Xeon).", "Together these used 2.1 vCPU-hours."]}}